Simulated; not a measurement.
{"reaction": "[Ni(H₂O)₆]²⁺ + C₂H₆O₂ ⇌ [Ni(C₂H₆O₂)(H₂O)₄]²⁺ + 2 H₂O", "what": "Binding of C₂H₆O₂, to give Ni(II) with 1 × ethylene glycol, at a net charge of +2", "ligand": {"name": "ethylene glycol", "as_a_neutral_molecule": "C₂H₆O₂", "SMILES_without_its_movable_protons,_and_with_its_donors_numbered": "[O-:1]CC[O-:2]"}, "about": "An equilibrium in water at 25 °C and infinite dilution, of the sort that decides what wet etches, cleans and polishes dissolve and keep in solution. A complex here has one central atom, and is given in its lowest form found, with whatever number of bound waters that has. Ions and ligands are crossed to fill series, so many of these species would really precipitate, polymerise or react further, or form too slowly to be seen, and none of that is considered.", "series": ["Binding of C₂H₆O₂, to give M(II) with 1 × ethylene glycol, at a net charge of +2", "Binding of L, with a charge of 0, to give Ni(II) with 1 × L, at a net charge of +2", "Binding of C₂H₆O₂, to give Ni(II) with n × ethylene glycol, at a net charge of +2"], "method": {"solvent": "There are two models of the water, both inside a continuum. The fuller one gives each solute 12 explicit outer waters, beyond any that are bound to its centre. The other has no outer waters. The continuum has no hydrogen bonds, and hydrates small or highly charged ions too weakly, so without outer waters a reaction that neutralises charge is often too favourable by many powers of ten.", "structures": "The learned potential OrbMol-v2, with a cheap continuum and corrections from DFT, searched the number of bound waters, the donors, the protons' places, the shape and the conformation. The lowest forms were then relaxed in B3LYP-D4 by PySCF, in C-PCM water with SMD's radii, with def2-SVP on H to F, def2-TZVP on heavier atoms (less the main groups' f functions), and diffuse functions on N, chalcogens and halogens. They were ranked by their free energy in ωB97M-V, the main method, less 8 kJ/mol for each bound water, which is our estimate of its gain from outer waters. The lowest was given outer waters, as were any close second and any likely form with one or two more bound waters, which may last only among outer ones. The lowest of those was then taken, by that method and the potential's vibrations, or by DFT's own where those were in doubt. It's used in every method. The model with no outer waters uses the form from which that cluster was begun, which needn't be its own lowest. Except under its clusters, a species is described below as it is with no outer waters.", "outer_waters": "The learned potential searched about 250 arrangements of the outer waters on that form, and B3LYP-D4 relaxed the whole of the likeliest cluster in which the solute keeps its protons and ligands. Its vibrations are from one-sided differences of DFT's forces, less the potential's estimate of their anharmonic error. A solute X has the chemical potential of X(H₂O)₁₂, less that of (H₂O)₁₂ at a twelfth of the liquid's concentration. One minimum so stands for the liquid's many arrangements. Bound waters may come off as it relaxes, which leaves more than 12 outer ones, and those further ones are subtracted at water's own chemical potential. The solute's conformation isn't searched again among the waters, so it may keep an inner hydrogen bond that they would really open. A free ligand, or an ion with only water's ligands, usually has the mean of two or three independent searches. Any CCSD(T) value with outer waters is ωB97M-V's, plus what CCSD(T) changes in the reaction without them, in which each proton is for this counted as H₃O⁺ less H₂O. There is none if a species has another form among the waters.", "free_energies": "All methods share the terms for nuclear motion: a rigid rotor with B3LYP-D4's unscaled harmonic vibrations, from differences of its forces, with Grimme's free-rotor entropy for modes under about 100 cm⁻¹. Small imaginary wavenumbers, which waters' nearly free turns often give, count as real. The terms include the spin's multiplicity and the symmetry number, which for a complex and its clusters is that of its donors on the nearest ideal polyhedron, halved if it's chiral and its ligand isn't. A linear complex has the whole molecule's, if that is larger. Other forms, conformers and orbital degeneracy aren't counted. Solutes are at 1 mol/L, and water is the pure liquid.", "energies": "Final energies are single points by PySCF, in the def2-TZVPD basis with density fitting, in SMD's continuum of water at 25 °C, with SMD18's radii for Br and I and at least 2 Å for each metal. Elements past Kr have def2's scalar-relativistic core potentials, and there is no other relativity, no spin–orbit coupling and no counterpoise correction. The second continuum is C-PCM, with 1.2 times the van der Waals radii (1.32 Å for H, and at least 2.4 Å for metals) and no surface tensions. The values in a vacuum are on the same structures. There most ions with two or more negative charges don't bind their last electrons, which only the basis holds in. Open shells are unrestricted. Several fillings of the centre's open shell were tried where its levels lie close. ", "water": "With outer waters, a water molecule's chemical potential is the step from (H₂O)₁₂ to (H₂O)₁₃, by the means of about 16 searches of each. Without them, it's that of one molecule in the continuum, at 55.34 mol/L.", "properties": "Charges, spins and Wiberg's bond orders are of ωB97M-V's orbitals in SMD, in intrinsic atomic orbitals that are built on the free atoms' Hartree–Fock orbitals. The frontier levels are that calculation's too, where the lowest empty one is often a diffuse state, and the dipole is about the centre of mass.", "tests": "Of 464 species that were searched again with twice the starts, 13 came out over 14 kJ/mol lower with outer waters, which is 2.5 powers of ten in a constant, and 13 as much higher. The largest fall was 25 kJ/mol. Of 925 searches of outer waters on ions that had several, 1 ended over 25 kJ/mol above their middle one, or the lower of two. Such a stray is left out, but wouldn't be noticed in a complex with a ligand, which nearly always has only one. In 189 reactions with no outer waters, ωB97M-V/def2-QZVPPD was 2.9 kJ/mol from the main method on average (4.2% of their free energies' mean size). In 189 reactions with no outer waters, ωB97M-V by Psi4 was 0.9 kJ/mol from the main method on average (1.3% of their free energies' mean size).", "runs": "The runs below include those on rival forms, whose warnings needn't apply to the forms that are used."}, "results": [{"model": "with 12 outer waters", "equation": "[Ni(H₂O)₆]²⁺ + C₂H₆O₂ ⇌ [Ni(C₂H₆O₂)(H₂O)₄]²⁺ + 2 H₂O", "known_error": "Against 553 binding constants that were measured, or follow from measured constants, ωB97M-V's values with 12 outer waters were 2.5 powers of ten off on average (50% of their mean size), with a mean error of +1.8. The other methods' average misses were: PBE0-D3(BJ) 3.3, r²SCAN-D4 2.9, CCSD(T) 2.5 (on 131). Between like-charged cases that differ only in the ion or the ligand, the 2741 changes were off by 67% of their measured mean size, and 92% of the 1754 of a power of ten or more had the right sign. Within one oxidation state, the 2708 changes were off by 67% of their measured mean size, and 92% of the 1736 of a power of ten or more had the right sign. The check of ωB97M-V, whose marks were 2 powers of ten, 50% and 85%, was missed. For the 172 with a ligand that we class, like this one, as binding by two donors, the mean error was +2.3, with a standard deviation of 1.8. For the 78 with this case's charges, the mean error was +2.4, with a standard deviation of 1.8. For the 43 with this ion, the mean error was +3.4, with a standard deviation of 2.5. Too few have this ligand to give an error for those.", "scatter": "Independent searches of one solute's outer waters scatter by about 6 kJ/mol, which here is a standard deviation of about 1.3 in the value.", "log₁₀ K of binding": {"ωB97M-V": 1.7, "PBE0-D3(BJ)": 2.9, "r²SCAN-D4": 2.0}, "agreement": "The 3 methods agree in sign, and span 1.2, or 71% of ωB97M-V's value. They share the structures and the model of the water, whose errors aren't in that spread."}, {"model": "with no outer waters", "equation": "[Ni(H₂O)₆]²⁺ + C₂H₆O₂ ⇌ [Ni(C₂H₆O₂)(H₂O)₄]²⁺ + 2 H₂O", "known_error": "Against 553 binding constants that were measured, or follow from measured constants, ωB97M-V's values with no outer waters were 9.3 powers of ten off on average (185% of their mean size), with a mean error of +9.3. The other methods' average misses were: PBE0-D3(BJ) 10.0, r²SCAN-D4 10.1, LC-ωPBE-D3(BJ) 10.4, CCSD(T) 9.1 (on 188). Between like-charged cases that differ only in the ion or the ligand, the 2741 changes were off by 121% of their measured mean size, and 93% of the 1754 of a power of ten or more had the right sign. Within one oxidation state, the 2708 changes were off by 120% of their measured mean size, and 93% of the 1736 of a power of ten or more had the right sign. The check of ωB97M-V, whose marks were 2 powers of ten, 50% and 85%, was missed. For the 172 with a ligand that we class, like this one, as binding by two donors, the mean error was +9.8, with a standard deviation of 4.6. For the 78 with this case's charges, the mean error was +4.3, with a standard deviation of 3.5. For the 43 with this ion, the mean error was +9.3, with a standard deviation of 5.4. Too few have this ligand to give an error for those.", "log₁₀ K of binding": {"ωB97M-V": 1.2, "PBE0-D3(BJ)": 0.9, "r²SCAN-D4": 0.7, "LC-ωPBE-D3(BJ)": 1.9}, "agreement": "The 4 methods agree in sign, and span 1.2, or 100% of ωB97M-V's value. They share the structures and the model of the water, whose errors aren't in that spread.", "in_another_continuum": {"ωB97M-V in C-PCM": 1.2}}], "free_energy's_parts_kJ_per_mol": {"ωB97M-V energy in a vacuum": -13.2, "ωB97M-V SMD solvation": 15.2, "B3LYP-D4 nuclear motion, with spin and symmetry": -8.6, "total with no outer waters": -6.6, "ωB97M-V change to the model with outer waters": -3.2, "total with 12 outer waters": -9.8}, "species": [{"species": "[Ni(H₂O)₆]²⁺", "spin": "triplet", "spins_tried": ["triplet"], "ωB97M-V_⟨S²⟩": 2.003, "coordination_number": 6, "shape": "octahedral", "bonds_to_the_centre": [{"donor": "H₂O", "B3LYP-D4_lengths_Å": [2.083, 2.084, 2.085, 2.086, 2.086, 2.088], "ωB97M-V_bond_orders": [0.17, 0.17, 0.17, 0.17, 0.17, 0.16]}], "ωB97M-V_charges_e": {"Ni": 1.42, "H₂O, on average": 0.1}, "ωB97M-V_spin_on_the_centre": 1.78, "most_positive_proton": {"on": "O", "ωB97M-V_charge_e": 0.436, "B3LYP-D4_bond_length_Å": 0.972}, "ωB97M-V_levels_eV": {"highest filled": -11.33, "lowest empty": 0.349}, "ωB97M-V_dipole_D": 3.65, "ωB97M-V_SMD_solvation_energy_kJ_per_mol": -916.6, "B3LYP-D4_zero_point_energy_kJ_per_mol": 390.5, "B3LYP-D4_symmetric_stretch_of_the_bonds_to_the_centre_cm⁻¹": 361, "symmetry_number": 24, "searched": {"relaxations by the learned potential": 264, "constitutions ranked by DFT": 7, "forms that DFT began to relax": 5}, "its_clusters_with_outer_waters": [{"hydrogen_bonds_given_to_the_outer_waters": 12, "hydrogen_bonds_taken_from_them": 6, "ωB97M-V_charge_on_them_e": 0.51, "B3LYP-D4_bonds_to_the_centre_Å": {"H₂O": [2.1, 2.103, 2.104, 2.112, 2.113, 2.114]}, "ωB97M-V_chemical_potential_less_that_with_no_outer_waters_kJ_per_mol": -19.2}, {"hydrogen_bonds_given_to_the_outer_waters": 12, "hydrogen_bonds_taken_from_them": 5, "ωB97M-V_charge_on_them_e": 0.55, "B3LYP-D4_bonds_to_the_centre_Å": {"H₂O": [2.098, 2.099, 2.101, 2.102, 2.119, 2.124]}, "ωB97M-V_chemical_potential_less_that_with_no_outer_waters_kJ_per_mol": -19.9}, {"hydrogen_bonds_given_to_the_outer_waters": 12, "hydrogen_bonds_taken_from_them": 5, "ωB97M-V_charge_on_them_e": 0.56, "B3LYP-D4_bonds_to_the_centre_Å": {"H₂O": [2.079, 2.094, 2.108, 2.108, 2.121, 2.14]}, "ωB97M-V_chemical_potential_less_that_with_no_outer_waters_kJ_per_mol": -19.3}]}, {"species": "C₂H₆O₂", "spin": "singlet", "the_ligands'_movable_protons_are_on": {"alcohol O": 2}, "most_positive_proton": {"on": "O", "ωB97M-V_charge_e": 0.4, "B3LYP-D4_bond_length_Å": 0.97}, "ωB97M-V_most_negative_donor's_charge_e": -0.66, "ωB97M-V_levels_eV": {"highest filled": -10.149, "lowest empty": 1.141}, "ωB97M-V_dipole_D": 3.26, "ωB97M-V_SMD_solvation_energy_kJ_per_mol": -40.4, "B3LYP-D4_zero_point_energy_kJ_per_mol": 222.2, "symmetry_number": 1, "searched": {"relaxations by the learned potential": 132, "constitutions ranked by DFT": 1, "forms that DFT began to relax": 4}, "its_clusters_with_outer_waters": [{"hydrogen_bonds_given_to_the_outer_waters": 2, "hydrogen_bonds_taken_from_them": 3, "ωB97M-V_charge_on_them_e": -0.06, "ωB97M-V_chemical_potential_less_that_with_no_outer_waters_kJ_per_mol": 10.6}, {"hydrogen_bonds_given_to_the_outer_waters": 2, "hydrogen_bonds_taken_from_them": 3, "ωB97M-V_charge_on_them_e": -0.03, "ωB97M-V_chemical_potential_less_that_with_no_outer_waters_kJ_per_mol": 19.2}, {"hydrogen_bonds_given_to_the_outer_waters": 2, "hydrogen_bonds_taken_from_them": 3, "ωB97M-V_charge_on_them_e": -0.04, "ωB97M-V_chemical_potential_less_that_with_no_outer_waters_kJ_per_mol": 11.1}]}, {"species": "[Ni(C₂H₆O₂)(H₂O)₄]²⁺", "spin": "triplet", "spins_tried": ["triplet"], "ωB97M-V_⟨S²⟩": 2.003, "coordination_number": 6, "shape": "octahedral", "opposite_each_other": ["H₂O and H₂O", "H₂O and alcohol OH of C₂H₆O₂", "H₂O and alcohol OH of C₂H₆O₂"], "bonds_to_the_centre": [{"donor": "alcohol OH of C₂H₆O₂", "B3LYP-D4_lengths_Å": [2.091, 2.098], "ωB97M-V_bond_orders": [0.16, 0.16]}, {"donor": "H₂O", "B3LYP-D4_lengths_Å": [2.073, 2.074, 2.082, 2.083], "ωB97M-V_bond_orders": [0.17, 0.17, 0.17, 0.17]}], "ωB97M-V_charges_e": {"Ni": 1.4, "C₂H₆O₂": 0.2, "H₂O, on average": 0.1}, "ωB97M-V_spin_on_the_centre": 1.78, "the_ligands'_movable_protons_are_on": {"alcohol O, bound to the centre": 2}, "most_positive_proton": {"on": "O", "ωB97M-V_charge_e": 0.437, "B3LYP-D4_bond_length_Å": 0.972}, "ωB97M-V_levels_eV": {"highest filled": -11.069, "lowest empty": 0.415}, "ωB97M-V_dipole_D": 5.49, "ωB97M-V_SMD_solvation_energy_kJ_per_mol": -880.2, "B3LYP-D4_zero_point_energy_kJ_per_mol": 493.1, "symmetry_number": 2, "searched": {"relaxations by the learned potential": 176, "constitutions ranked by DFT": 6, "forms that DFT began to relax": 9}, "other_forms": [{"form": "[Ni(C₂H₆O₂)(H₂O)₅]²⁺", "spin": "triplet", "shape": "octahedral", "donors": {"alcohol OH of C₂H₆O₂": 1, "H₂O": 5}, "the_ligands'_movable_protons_are_on": {"alcohol O": 1, "alcohol O, bound to the centre": 1}, "free_energy_above_it_with_no_outer_waters_kJ_per_mol": {"ωB97M-V": 10.3, "PBE0-D3(BJ)": 8.5, "r²SCAN-D4": 6.2, "LC-ωPBE-D3(BJ)": 14.6}}], "B3LYP-D4_harmonic_wavenumbers_cm⁻¹": "73 88 96 105 110 116 129 139 142 148 154 156 186 228 270 284 313 349 356 366 395 469 471 477 478 488 559 592 611 618 625 627 871 892 1018 1059 1072 1167 1233 1282 1359 1382 1436 1445 1463 1580 1583 1584 1586 3060 3090 3125 3159 3743 3744 3746 3748 3751 3766 3818 3818 3818 3820", "B3LYP-D4_atoms_Å": "Ni 0.000 0.000 0.000; O 1.202 -0.694 -1.573; C 2.378 -1.331 -1.026; C 2.886 -0.540 0.160; O 1.765 -0.375 1.056; H 3.154 -1.414 -1.800; H 2.062 -2.337 -0.719; H 3.254 0.450 -0.153; H 3.693 -1.088 0.669; O -0.635 -1.940 0.415; O -1.073 0.643 1.654; O 0.593 1.953 -0.413; O -1.655 0.219 -1.230; H 1.465 0.043 -2.150; H 1.980 0.270 1.749; H 0.067 -2.507 0.775; H -0.974 -2.414 -0.362; H -0.667 1.384 2.133; H -1.214 -0.050 2.320; H 1.322 2.272 0.145; H -0.112 2.614 -0.319; H -2.353 0.779 -0.853; H -1.455 0.609 -2.098", "forms_compared_with_outer_waters": {"about": "Each is from its own search, and as DFT left it. Their free energies are by ωB97M-V and the learned potential's vibrations, and are unsure by about 10 kJ/mol. ", "forms": [{"form": "[Ni(C₂H₆O₂)(H₂O)₄]²⁺", "spin": "triplet", "shape": "octahedral", "donors": {"alcohol OH of C₂H₆O₂": 2, "H₂O": 4}, "the_ligands'_movable_protons_are_on": {"alcohol O, bound to the centre": 2}, "free_energy_kJ_per_mol": 0}, {"form": "[Ni(C₂H₆O₂)(H₂O)₅]²⁺", "spin": "triplet", "shape": "octahedral", "donors": {"alcohol OH of C₂H₆O₂": 1, "H₂O": 5}, "the_ligands'_movable_protons_are_on": {"alcohol O": 1, "alcohol O, bound to the centre": 1}, "free_energy_kJ_per_mol": 8}]}, "its_clusters_with_outer_waters": [{"hydrogen_bonds_given_to_the_outer_waters": 10, "hydrogen_bonds_taken_from_them": 4, "ωB97M-V_charge_on_them_e": 0.53, "B3LYP-D4_bonds_to_the_centre_Å": {"alcohol OH of C₂H₆O₂": [2.112, 2.133], "H₂O": [2.069, 2.083, 2.095, 2.116]}, "ωB97M-V_chemical_potential_less_that_with_no_outer_waters_kJ_per_mol": -27.1}], "the_first_cluster's_B3LYP-D4_atoms_Å": "Ni 0.000 0.000 0.000; O 1.449 -0.611 -1.409; C 2.603 -1.080 -0.694; C 2.928 -0.145 0.453; O 1.733 0.044 1.242; H 3.465 -1.156 -1.374; H 2.357 -2.083 -0.320; H 3.258 0.834 0.074; H 3.724 -0.574 1.081; O -0.270 -2.023 0.336; O -1.321 0.547 1.515; O 0.387 2.040 -0.411; O -1.524 -0.026 -1.437; H 1.700 0.154 -1.987; H 1.771 0.960 1.637; H -0.251 -2.423 1.239; H -1.048 -2.397 -0.139; H -1.023 1.259 2.143; H -1.628 -0.188 2.104; H 0.803 2.477 0.366; H -0.401 2.580 -0.676; H -2.309 0.449 -1.074; H -1.280 0.490 -2.254; O -2.092 -1.306 3.349; H -3.010 -1.596 3.455; H -1.550 -2.119 3.210; O 1.641 -1.297 3.716; H 1.011 -0.758 4.244; H 1.707 -0.832 2.854; O -0.142 -3.092 2.830; H 0.600 -2.560 3.230; H 0.052 -4.027 2.989; O -0.428 0.102 5.021; H -0.589 0.040 5.974; H -1.144 -0.421 4.586; O -3.344 1.482 -0.053; H -2.779 1.190 0.702; H -4.263 1.290 0.186; O -0.962 1.637 -3.493; H -1.280 2.375 -2.932; H 0.014 1.710 -3.451; O -2.429 4.196 4.144; H -3.149 4.276 3.499; H -2.063 5.093 4.212; O 1.614 2.589 1.968; H 0.869 2.625 2.626; H 2.338 3.132 2.312; O 1.757 1.704 -2.740; H 2.580 2.161 -2.968; H 1.441 2.086 -1.889; O -1.802 3.309 -1.371; H -2.521 2.822 -0.906; H -1.980 4.252 -1.243; O -2.396 -2.637 -1.288; H -2.178 -1.724 -1.584; H -2.163 -3.211 -2.034; O -0.571 2.307 3.424; H -0.530 1.636 4.146; H -1.232 2.990 3.691"}], "run_times": ["a search by a learned potential (OrbMol-v2, with a cheap continuum), with single points by B3LYP-D4 in C-PCM water in PySCF, 3 runs (3 to 19 atoms): 18 to 114 s each on 8 vCPUs (AMD EPYC, Intel Xeon).", "relaxation of the likeliest forms by B3LYP-D4 in C-PCM water, in PySCF (19 atoms): 481 s on 8 vCPUs (AMD EPYC).", "a search by a learned potential (OrbMol-v2, with a cheap continuum), with single points and forces by B3LYP-D4 in C-PCM water in PySCF, 2 runs (19 to 26 atoms): 189 to 300 s each on 8 vCPUs (AMD EPYC, Intel Xeon).", "relaxation of the likeliest forms by B3LYP-D4 in C-PCM water, in PySCF, 2 runs (3 to 10 atoms): 17 to 72 s each on 4 vCPUs (AMD EPYC).", "vibrations by B3LYP-D4 in C-PCM water, in PySCF, 2 runs (3 to 10 atoms): 5 to 59 s each on 4 vCPUs (AMD EPYC).", "def2-TZVPD single points in PySCF, in four functionals in SMD water, and in ωB97M-V also in C-PCM and a vacuum, 12 runs (3 to 26 atoms): 11 to 1,402 s each on 4 vCPUs (AMD EPYC).", "vibrations by B3LYP-D4 in C-PCM water, in PySCF, 3 runs (19 to 26 atoms): 258 to 931 s each on 16 vCPUs (AMD EPYC).", "a search of outer waters by a learned potential (OrbMol-v2, with a cheap continuum), 8 runs (46 to 62 atoms): 451 to 1,500 s each on 32 vCPUs (AMD EPYC, Intel Xeon).", "relaxation with outer waters by B3LYP-D4 in C-PCM water, in PySCF, 7 runs (46 to 59 atoms): 384 to 1,615 s each on 16 vCPUs (AMD EPYC, Intel Xeon).", "vibrations with outer waters by B3LYP-D4 in C-PCM water, in PySCF, 16 runs (46 to 59 atoms): 1,143 to 2,398 s each on 32 vCPUs (AMD EPYC, Intel Xeon).", "def2-TZVPD single points in PySCF, in three functionals in SMD water, 6 runs (46 to 55 atoms): 429 to 1,486 s each on 16 vCPUs (AMD EPYC, Intel Xeon).", "relaxation of the likeliest forms by B3LYP-D4 in C-PCM water, in PySCF (26 atoms): 688 s on 16 vCPUs (AMD EPYC).", "def2-TZVPD single points in PySCF, in three functionals in SMD water, 2 runs (59 to 62 atoms): 1,259 to 1,483 s each on 32 vCPUs (AMD EPYC).", "relaxation with outer waters by B3LYP-D4 in C-PCM water, in PySCF (62 atoms): 1,041 s on 32 vCPUs (AMD EPYC)."]}